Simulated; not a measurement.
{"formula": "BaZn3(BO3)2F2", "space_group": "P-3", "property": "vacancy", "of": {"defect": "B vacancy", "charge": 0}, "method": {"name": "r²SCAN supercell, relaxed in a fixed cell", "program": "dft", "known_error": "In 25 pure metals the vacancy's energy was 0.3 eV from the measured one on average and up to 1.1 eV off, and five vacancies other than O's in compounds with a gap were 0.2 to 1.1 eV too low; no alloy or metallic compound was checked, and of magnetic compounds only two oxides, whose O vacancies were 0.3 and 0.9 eV too high."}, "notes": ["It is in a supercell of 126 atoms that repeats every 11.4 Å.", "In the compound the chemical potential of B is at most its element's, and wherever it is lower, the vacancy costs less by as much.", "Only the neutral defect was calculated, though in a crystal with a gap a charged one may cost less.", "The remaining notes are on the crystal's structure and ground state.", "The gap in r²SCAN is typically 20 to 30% too narrow, by our tests."], "caution": "Some of these results are doubtful; see the notes after them.", "structure": {"cell": {"a": 4.89, "c": 7.695}, "sites": [["Ba", "1a", 0, 0, 0], ["Zn", "1b", 0, 0, 0.5], ["Zn", "2d", "1/3", "2/3", 0.289], ["B", "2d", "1/3", "2/3", 0.6718], ["O", "6g", 0.0721, 0.3683, 0.67], ["F", "2d", "1/3", "2/3", 0.0318]], "relaxed_in": "r²SCAN", "starting_structure": "a calculated one from the Open Quantum Materials Database"}, "values": {"formation_energy_with_its_atom_put_in_its_element_eV": 9.82, "the_same_with_no_atom_moved_eV": 11.07, "element_as": "α-rhombohedral B (space group R-3m)", "change_of_net_moment_muB": 1.0}, "ground_state": {"method": "r²SCAN", "program": "dft", "energy_above_hull_meV_per_atom": 12, "magnetic_order": "none"}, "notes_on_the_results": {"notes": ["Relaxing moves the nearest atoms: 3 O by between 0.65 Å inwards and 0.24 Å outwards. The distances that shorten by 0.4 Å or more, to under 3.6 Å, are 1 O–O from 2.39 to 1.47 Å, 1 O–Zn from 3.24 to 2.42 Å, 1 O–Zn from 3.53 to 2.85 Å, 1 O–Zn from 4.14 to 3.05 Å and 1 O–O from 4.20 to 3.33 Å.", "The crystal's gap in r²SCAN is 4.35 eV, and the vacancy leaves 4.0 electrons in it, about 0.6 eV above the valence band (from 0.4 to 0.8 eV in this cell), and 1.0 empty states in it, about 2.0 eV above the valence band.", "Many real oxides, nitrides and halides trap a hole on one or two anions beside a cation's vacancy, and a functional without exact exchange tends to spread it. So such a vacancy's empty levels may lie much deeper in the gap, and nothing here shows that it is a shallow acceptor.", "A learned potential (PET-OMat) gave DFT its first guess. It also pushed the atoms around this vacancy to look for other minima, and the lowest that it reached in that way led DFT to the form that counts. Such a search can miss a still lower one. Two further starting structures for DFT had a new bond between two of the vacancy's anions, or one anion moved into the empty site. Those gave no clearly lower form. Also relaxed: the same site from its first guess, 0.72 eV higher (its largest move is O's 0.29 Å)."]}, "run_times": {"this_property": ["The learned potential PET-OMat, relaxations of a supercell with a vacancy (125 atoms, 1 defect position): 2.1 min on 16 vCPUs (AMD EPYC).", "r²SCAN relaxation in a fixed cell, 10 runs (4 k-points): from 23 s (125 atoms, 6 steps) to 1.8 min (125 atoms, spin-polarised, 7 steps) on 16 vCPUs, summing to 12 min.", "r²SCAN single point, 10 runs (125 atoms, spin-polarised): from 19 s (4 k-points) to 3.5 min (3×3×3 k-mesh) on 16 vCPUs, summing to 11 min.", "r²SCAN single point, 2 runs (14 atoms): 5 s (36 k-points) and 11 s (243 k-points) on 4 vCPUs (AMD EPYC).", "Together these used 6.5 vCPU-hours.", "Its runs, timed or not, include those on the perfect crystal, but not any shared ones behind its element's energy."]}}